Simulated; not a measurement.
{"formula": "IrPt5", "space_group": "Cmmm", "property": "optical response and colour of a metal", "method": {"name": "r²SCAN", "program": "dft", "known_error": "In our tests on 21 metals, its reflectance near 633 nm missed the measured one by 4 percentage points in the median, but by 19 to 28 in copper, TiN and AuAl₂, and in an earlier test by 38 in VN."}, "notes": ["The spectrum is that of independent particles, without local fields or spin–orbit coupling. The free electrons' damping isn't calculated, but taken as 0.1 eV. The transitions between bands are smeared by 0.1 eV, and their lifetimes, which would smooth peaks and dips, are left out.", "A reflectance is a flat surface's at normal incidence, and the colour is that of its mirror reflection in daylight. They and ε are means over polarisations. The film is free-standing and has that mean ε, and the sunlight is AM1.5G. The sphere is far smaller than the wavelength, and a value for a range is a mean over photon energy.", "The lowest plasmon is taken as the first energy at which ε₁ rises through zero with an ε₂ under 2, or under 5 if that zero is sharp."], "structure": {"cell": {"a": 3.919, "b": 11.806, "c": 3.917}, "sites": [["Ir", "2a", 0, 0, 0], ["Pt", "2c", 0.5, 0, 0.5], ["Pt", "4i", 0, 0.3344, 0], ["Pt", "4j", 0, 0.1638, 0.5]], "relaxed_in": "r²SCAN", "starting_structure": "a guess, made by putting other elements into a known structure and scaling its cell"}, "values": {"unscreened_plasma_energy_of_free_electrons_eV": 6.83, "least_unscreened_plasma_energy_over_polarisations_eV": 6.48, "polarisation_of_plasmon_and_onset": "along a", "lowest_plasmon_eV": null, "interband_onset_eV": null, "reflectance_percent": {"450 nm": 73, "550 nm": 77, "633 nm": 78, "650 nm": 78}, "permittivity_at_633_nm": {"ε1": -25, "ε2": 25}, "interband_ε2": {"0.5 eV": 190, "0.75 eV": 82, "1 eV": 56, "1.25 eV": 40, "1.5 eV": 32, "2 eV": 23, "3 eV": 12, "5 eV": 4.4}, "plasmonic_quality_−ε1/ε2_at_633_nm": 1.0, "colour_CIELAB": {"L*": 90, "a*": -1, "b*": 3, "C*": 3}, "sunlight_absorbed_by_an_opaque_piece_percent": 19, "daylight_through_a_10_nm_film_percent": 15, "width_of_hyperbolic_range_eV": 0.0, "absorption_of_a_small_sphere_in_water_um2_per_um3": {"400 to 700 nm": 9.6, "700 to 1350 nm": 1.7}, "mean_interband_ε2_from_800_to_2500_nm": 67}, "ground_state": {"method": "r²SCAN", "program": "dft", "energy_above_hull_meV_per_atom": 55, "magnetic_order": "none"}, "notes_on_the_results": {"notes": ["The free electrons' plasma energy is 6.83 eV (7.3 along a, 6.5 along b and 6.7 along c). The plasmon is given for light polarised along a, where the crystal conducts best. That polarisation's ε₁ first rises through zero at 6.47 eV, but with an ε₂ of 2.9 that is too damped to count as a plasmon. With such a loss a zero counts only if its width is under a fifth of its energy, and this one's width is 2.00 eV. That polarisation has no plasmon up to 24 eV.", "For light polarised along a, the ε₂ of the transitions between bands is already over 1 at 0.3 eV, the lowest energy that is looked at, so no onset is given.", "At 633 nm, depending on the polarisation, it reflects 79% along a, 77% along b and 79% along c, a contrast of 2 points.", "The absorption of a small sphere of it in water has no strong, clear peak between 0.5 and 5 eV, but rises to 122 μm² per μm³ by 5 eV. The sphere's plasmon needs ε₁ near −3.5 and a small ε₂."]}, "run_times": {"this_property": ["r²SCAN single point with independent-particle optics (6 atoms, 648 k-points, 324-point k-mesh for the optics, 115 bands, k·p interpolation between the k-points): 1.9 min on 4 vCPUs (AMD EPYC)."]}}